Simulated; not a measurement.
{"formula": "SrFe4P12", "space_group": "Im-3", "property": "optical response and colour of a metal", "method": {"name": "r²SCAN", "program": "dft", "known_error": "In our tests on 21 metals, its reflectance near 633 nm missed the measured one by 4 percentage points in the median, but by 19 to 28 in copper, TiN and AuAl₂, and in an earlier test by 38 in VN."}, "notes": ["The spectrum is that of independent particles, without local fields or spin–orbit coupling. The free electrons' damping isn't calculated, but taken as 0.1 eV. The transitions between bands are smeared by 0.1 eV, and their lifetimes, which would smooth peaks and dips, are left out.", "A reflectance is a flat surface's at normal incidence, and the colour is that of its mirror reflection in daylight. They and ε are means over polarisations. The film is free-standing and has that mean ε, and the sunlight is AM1.5G. The sphere is far smaller than the wavelength, and a value for a range is a mean over photon energy.", "These are the figures of the magnetic order that is given, and can change much with that order. The plasma energy and colour can be far off if the moments are false.", "The lowest plasmon is taken as the first energy at which ε₁ rises through zero with an ε₂ under 2, or under 5 if that zero is sharp. The strongest peak of energy loss can lie far higher. Over 8 eV ε₁ often grazes zero, so the plasmon can be many eV wide, and another zero could have counted. Its energy hasn't been tested against measurement.", "The remaining notes are on the crystal's structure and ground state.", "r²SCAN puts the magnetic metals Cr, Fe and Co too low in energy beside many of their compounds, so one that has been made can seem unstable, most of all where that element is among its competing phases."], "caution": "The crystal's structure or ground state is in some doubt; see the notes after the results.", "values": {"unscreened_plasma_energy_of_free_electrons_eV": 1.37, "lowest_plasmon_eV": 19.44, "interband_onset_eV": null, "reflectance_percent": {"450 nm": 46, "550 nm": 44, "633 nm": 40, "650 nm": 40}, "permittivity_at_633_nm": {"ε1": 19, "ε2": 4.5}, "interband_ε2": {"0.5 eV": 28, "0.75 eV": 14, "1 eV": 5.4, "1.25 eV": 3.3, "1.5 eV": 5.2, "2 eV": 4.7, "3 eV": 17, "5 eV": 18}, "colour_CIELAB": {"L*": 72, "a*": -2, "b*": -3, "C*": 3}, "sunlight_absorbed_by_an_opaque_piece_percent": 59, "daylight_through_a_10_nm_film_percent": 31, "absorption_of_a_small_sphere_in_water_um2_per_um3": {"400 to 700 nm": 3.6, "700 to 1350 nm": 2.2}, "mean_interband_ε2_from_800_to_2500_nm": 9.5}, "structure": {"cell": {"a": 7.821}, "sites": [["Sr", "2a", 0, 0, 0], ["Fe", "8c", 0.25, 0.25, 0.25], ["P", "24g", 0, 0.1498, 0.3544]], "relaxed_in": "r²SCAN", "starting_structure": "a guess, made by putting other elements into another crystal's structure, and relaxing or resizing it with learned potentials"}, "ground_state": {"method": "r²SCAN", "program": "dft", "energy_above_hull_meV_per_atom": 38, "magnetic_order": "ferromagnetic"}, "notes_on_the_results": {"notes": ["The mean ε₁ first rises through zero at 0.22 eV, but with an ε₂ of 48 that is too damped to count as a plasmon. The lowest zero that is sharp, or has little loss, is the plasmon at 19.44 eV.", "Up to 8 eV, the mean ε₂ of the transitions between bands has a local peak of 25 at 3.4 eV. It is already over 1 at 0.3 eV, the lowest energy that is looked at, so no onset is given. A clear window, in which it stays under 1 just above the plasmon, is looked for only where the plasmon lies under 5 eV.", "Between 0.5 and 5 eV, a small sphere of it in water absorbs with its most prominent peak at 0.82 eV, where its cross-section for each volume is 5.3 μm² per μm³ and ε is 4.6 + 10i. By 5 eV that cross-section has risen further, to 29. The sphere's plasmon needs ε₁ near −3.5 and a small ε₂.", "The remaining notes are on the crystal's structure and ground state.", "DFT often gives a metal weak moments that the real one lacks, so this one's may not be real."]}, "run_times": {"this_property": ["r²SCAN single point with independent-particle optics (17 atoms, 8×8×8 k-mesh, 167 bands, k·p interpolation between the k-points, spin-polarised): 28 s on 16 vCPUs (AMD EPYC)."]}}